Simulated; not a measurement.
{"formula": "EuFe2Br8", "space_group": "C2/m", "property": "magnetic ground state among collinear orders", "method": {"name": "r²SCAN+U+rVV10 (U = 2.5 eV on Fe)", "program": "dft", "known_error": "On oxides and halides with a U in our tests, it told rightly whether a magnet has a net moment or is an antiferromagnet in 158 of 184, missed measured ordered moments by 0.3 μB on average, and gave an order to 10 of 11 that really have none. Its competing phases and elements may have used any of our builds. Put on one zero, their energies agreed within 0.13 meV per atom in nine of ten, but about one magnetic run in fifty ended in another state."}, "notes": ["The moments are spins alone, and a site's is that within a sphere whose radius is about 0.4 of its atom's shortest bond.", "A label such as Br1 counts that element's sites, in the structure's order.", "r²SCAN can make the volume of a compound of divalent Eu 5% too small.", "Going by its formulas, the lowest mixture of competing phases holds more trivalent Eu than the crystal does. r²SCAN binds that ion too weakly, and so puts the crystal too low against that mixture, by up to about 30 meV per atom.", "r²SCAN puts europium's filled 4f states too high, so the real gap may be much wider than r²SCAN's."], "caution": "Some of these results are doubtful; see the notes after them.", "values": {"magnetic_order": "antiferromagnetic", "kind_of_order_is_decided_in_this_method": true, "net_moment_μB_per_formula_unit": 0.0, "site_moments_μB": {"Eu": [6.67, -6.67], "Fe": [3.82, -3.82], "Br1": [0.11, -0.11], "Br2": [0.15, -0.15], "Br3": [0.12, -0.12]}, "list_of_orders": [{"order": "the ground state's order (spins opposed in all of the Fe–Fe pairs at 4.79 Å, none at 5.25 Å, all at 6.40 Å and all of the Eu–Fe pairs at 3.74 Å)", "energy_meV_per_magnetic_atom": -52}, {"order": "spins opposed in half of the Fe–Fe pairs at 4.79 Å, none at 5.25 Å, half at 6.40 Å and all of the Eu–Fe pairs at 3.74 Å", "energy_meV_per_magnetic_atom": -49}, {"order": "Eu opposed to Fe (spins opposed in none of the Fe–Fe pairs at 4.79 Å, none at 5.25 Å, none at 6.40 Å and all of the Eu–Fe pairs at 3.74 Å)", "energy_meV_per_magnetic_atom": -46}, {"order": "parallel spins", "energy_meV_per_magnetic_atom": 0}]}, "structure": {"cell": {"a": 13.908, "b": 7.91, "c": 6.65, "beta": 95.82}, "sites": [["Eu", "2a", 0, 0, 0], ["Fe", "4i", 0.1825, 0, 0.6336], ["Br", "4i", 0.1809, 0, 0.2742], ["Br", "4i", 0.342, 0, 0.7682], ["Br", "8j", 0.094, 0.2387, 0.7386]], "relaxed_in": "r²SCAN+U+rVV10 (U = 2.5 eV on Fe)", "starting_structure": "a guess, made by putting other elements into another crystal's structure, and relaxing or resizing it with learned potentials"}, "ground_state": {"method": "r²SCAN+U+rVV10", "program": "dft", "energy_above_hull_meV_per_atom": 74}, "notes_on_the_results": {"notes": ["By their coarse meshes of k-points, the list's energies can be several meV off.", "The crystal's relaxation moved far from the starting structure.", "Fe spins are opposed in all of the Fe–Fe pairs at 4.80 Å and in none at 5.21 Å. Eu spins are parallel out to 7.91 Å, and opposed in all of the Eu–Eu pairs at 8.00 Å and in all at 9.94 Å. The spins form alternating (1 0 −1) layers, 3.1 Å apart.", "This is the lowest state found from 21 collinear starts. The list's distances and energies, per Eu or Fe atom, are from rougher runs with fewer k-points, on the structure relaxed from parallel spins. With the two compared states relaxed and with the full k-points, this state lies 54 meV per Eu or Fe atom below parallel spins. The list leaves out further states, from −42 up.", "The electrons with a U may settle in several states, and this is the lowest that a search found in this cell."]}}